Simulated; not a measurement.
{"material": "amorphous Sn₅₉Zn₄₁ oxide", "family": "amorphous oxide semiconductors", "design": {"base": "Sn", "second": "Zn", "second_percent": 41, "third": null, "third_percent": 0, "fourth": null, "fourth_percent": 0}, "nominal_atomic_percent": {"O": 61.39, "Sn": 22.78, "Zn": 15.83}, "method": "One cell of this glass, which learned potentials quenched from the melt and DFT then relaxed. One cell's values scatter about the glass's. Springs kept the hot anions from pairing. So fast a quench leaves more disorder than a real glass has, and the composition may really crystallise or unmix. VASP then calculated the cells in r²SCAN+rVV10 at one k-point, without spin. A cell counts as relaxed if no force is over 0.15 eV/Å. A learned potential proposes how the ions follow a strain or a field, and directions in which it slides are pinned. That can leave one cell's modulus a fifth too high. The moduli are Voigt's averages, an upper bound. Neighbours are counted within 1.32 times the cation's usual distance to its three nearest anions, and their means are over the cations. The mean bond length averages each kind of bond's median. The formation energy is from the elements' crystals and molecules, whose runs had their own cutoff and k-meshes, with no correction. The electrons' responses are plain r²SCAN's. ε∞ is from our DFT code, by perturbation theory on a 3×3×3 mesh, with the cells as VASP had relaxed them. The ions' part of κ is VASP's, with Born charges from a finite field at one k-point. The spectrum is VASP's, of independent electrons on a 3×3×3 mesh, with the empty bands raised by HSE06's shift. Tauc's line is fitted where α is 30,000 to 200,000 per cm, and no gap is given where it ends well below the cells' lowest transitions. The index is at 633 nm, from our DFT code's ε∞, with that spectrum's dispersion.", "check_against_measurements": {"summary": "Against measurements on dense films and bulk glasses of oxides and oxynitrides, this method's mean error, and its root-mean-square error in a change, were: density 1% low and 5% (45 cases); Young's modulus 18% low and 21% (29 cases); index 1% high and 3% (34 cases); dielectric constant κ 3% low and 37% (76 cases); Tauc gap 13% low and 23% (31 cases, and 1 with no value). Over amorphous materials of all sorts, they were 1% high and 2% for 50 bond lengths, and 1% high and 13% for 53 coordination numbers. No formation energy or thermal conductivity was compared. Those cases had ε∞ from VASP's finite field at one k-point, so the index and κ with our DFT code's ε∞ haven't been compared with measurements.", "properties": {"density": {"bar": "met", "least_change_taken_as_resolved": "12%"}, "Young's modulus": {"bar": "missed, with an error in a change of 21% (23% among films), against a bar of 11% and 64% for predicting no change", "least_change_taken_as_resolved": "26%"}, "refractive index": {"bar": "missed, with an error in a change of 4.1% among films, against a bar of 3.5% and 19% for predicting no change", "least_change_taken_as_resolved": "7%"}, "dielectric constant κ": {"bar": "missed, with an error in a change of 37% (45% among films), against a bar of 15% and 90% for predicting no change", "least_change_taken_as_resolved": "57%"}, "mean bond length": {"bar": "missed, with an error in a change of 2.7% among films, against a bar of 2% and 22% for predicting no change", "least_change_taken_as_resolved": "4%"}, "mean coordination number": {"bar": "missed, with an error in a change of 13% (15% among films), against a bar of 10% and 69% for predicting no change", "least_change_taken_as_resolved": "17%"}}}, "atoms_in_the_cell": {"O": 62, "Sn": 23, "Zn": 16}, "density_g_per_cm3": 6.261, "youngs_modulus_gpa": 114.189, "mean_coordination": 5.231, "mean_bond_length_angstrom": 2.04, "formation_energy_ev_per_atom": -1.686, "static_dielectric_constant": 14.764, "refractive_index": 2.132, "bulk_modulus_gpa": 95.867, "shear_modulus_gpa": 43.869, "electronic_dielectric_constant": 4.289, "hse06_gap_between_levels_at_gamma_ev": 2.162, "failures": [], "structure_from_the_learned_potential": {"cubic_cell_side_angstrom": 10.83, "positions_angstrom": {"O": [[0.629, 4.372, 5.339], [1.205, 7.563, 1.159], [1.344, 2.198, 6.716], [3.094, 0.102, 5.159], [4.473, 8.51, 5.162], [9.246, 9.417, 3.54], [7.558, 7.424, 4.328], [10.341, 0.186, 5.318], [1.914, 8.532, 9.541], [0.93, 8.735, 3.896], [1.236, 3.651, 9.169], [0.074, 9.096, 7.189], [5.911, 0.567, 3.071], [0.9, 3.432, 1.232], [3.799, 7.51, 7.944], [3.085, 2.676, 3.697], [2.242, 7.238, 5.712], [8.135, 4.937, 4.775], [8.75, 7.531, 1.257], [5.561, 9.721, 8.189], [8.323, 8.544, 6.682], [7.626, 4.358, 2.071], [4.217, 10.72, 10.634], [3.361, 4.677, 6.886], [6.263, 2.469, 0.941], [10.818, 10.256, 1.657], [9.555, 2.987, 7.031], [1.171, 6.207, 8.075], [2.917, 9.956, 7.717], [6.347, 6.967, 2.143], [3.773, 2.05, 8.596], [6.683, 1.346, 9.398], [8.616, 0.162, 7.661], [5.528, 0.811, 6.047], [3.95, 8.33, 2.581], [8.488, 1.042, 1.802], [5.014, 3.912, 9.847], [1.74, 0.966, 0.094], [3.263, 0.099, 2.588], [10.095, 7.56, 9.358], [7.586, 8.004, 9.309], [2.576, 5.75, 10.721], [8.624, 5.601, 7.709], [4.902, 5.647, 4.575], [6.943, 6.023, 10.58], [9.241, 9.944, 10.253], [10.45, 5.49, 0.024], [0.706, 1.588, 3.28], [8.75, 2.156, 4.107], [2.295, 5.782, 2.982], [0.527, 0.433, 8.581], [5.71, 3.04, 3.923], [4.659, 7.846, 10.813], [10.237, 6.302, 2.948], [3.617, 2.604, 0.813], [9.676, 1.718, 10.375], [6.162, 6.548, 6.742], [8.629, 4.058, 9.794], [10.133, 6.998, 5.502], [6.396, 3.465, 6.998], [6.652, 9.898, 0.788], [4.532, 5.127, 1.658]], "Sn": [[10.452, 8.326, 2.172], [4.914, 1.759, 10.246], [6.777, 7.995, 0.466], [7.178, 2.223, 2.758], [2.854, 9.35, 3.936], [3.965, 9.164, 9.393], [10.482, 3.47, 10.449], [6.104, 4.46, 0.645], [4.146, 6.535, 6.202], [8.148, 6.167, 2.85], [10.037, 8.979, 5.348], [1.83, 8.146, 7.49], [9.81, 0.574, 3.231], [2.166, 1.727, 1.867], [1.384, 4.305, 7.257], [3.391, 6.793, 1.425], [8.722, 6.103, 9.647], [1.007, 6.798, 10.075], [4.58, 1.318, 4.341], [8.179, 6.568, 6.044], [0.053, 0.154, 10.559], [9.14, 9.15, 8.448], [10.27, 1.163, 7.099]], "Zn": [[6.674, 0.764, 7.577], [5.635, 7.594, 3.845], [7.961, 3.634, 8.015], [4.725, 3.597, 7.851], [2.932, 3.894, 10.357], [9.509, 3.623, 5.171], [0.728, 5.21, 1.943], [3.86, 4.465, 3.382], [7.823, 0.533, 10.802], [4.957, 10.334, 1.647], [2.328, 0.981, 8.078], [4.488, 10.055, 6.482], [0.906, 6.264, 4.55], [1.49, 2.458, 4.819], [6.307, 8.052, 7.827], [6.279, 4.285, 5.288]]}}, "structure_relaxed_by_dft": {"cubic_cell_side_angstrom": 10.814, "positions_angstrom": {"O": [[0.633, 4.359, 5.324], [1.22, 7.572, 1.15], [1.349, 2.19, 6.709], [3.104, 0.128, 5.133], [4.461, 8.5, 5.165], [9.217, 9.396, 3.516], [7.555, 7.416, 4.339], [10.294, 0.18, 5.314], [1.904, 8.537, 9.524], [0.921, 8.73, 3.898], [1.221, 3.647, 9.155], [0.07, 9.066, 7.161], [5.872, 0.582, 3.057], [0.848, 3.406, 1.261], [3.787, 7.469, 7.953], [3.094, 2.669, 3.69], [2.242, 7.209, 5.7], [8.135, 4.928, 4.776], [8.747, 7.498, 1.213], [5.559, 9.698, 8.183], [8.297, 8.534, 6.674], [7.632, 4.355, 2.062], [4.193, 10.703, 10.601], [3.355, 4.652, 6.87], [6.249, 2.47, 0.946], [10.806, 10.25, 1.647], [9.558, 3.007, 7.057], [1.164, 6.192, 8.063], [2.917, 9.925, 7.67], [6.353, 6.968, 2.146], [3.764, 2.045, 8.584], [6.67, 1.355, 9.397], [8.6, 0.165, 7.654], [5.545, 0.818, 6.042], [3.945, 8.305, 2.591], [8.489, 1.059, 1.792], [5.007, 3.909, 9.821], [1.716, 1.021, 0.066], [3.192, 0.052, 2.528], [10.092, 7.558, 9.348], [7.581, 8.012, 9.303], [2.58, 5.74, 10.699], [8.624, 5.602, 7.739], [4.9, 5.643, 4.568], [6.9, 6.034, 10.54], [9.221, 9.925, 10.248], [10.454, 5.48, 0.021], [0.713, 1.567, 3.29], [8.737, 2.155, 4.108], [2.293, 5.765, 2.971], [0.53, 0.393, 8.548], [5.721, 3.058, 3.929], [4.644, 7.849, 10.807], [10.224, 6.307, 2.942], [3.603, 2.611, 0.816], [9.662, 1.703, 10.305], [6.159, 6.509, 6.745], [8.581, 4.065, 9.843], [10.12, 6.979, 5.503], [6.412, 3.428, 6.997], [6.639, 9.892, 0.809], [4.547, 5.129, 1.654]], "Sn": [[10.436, 8.318, 2.148], [4.898, 1.755, 10.241], [6.761, 7.996, 0.465], [7.172, 2.233, 2.748], [2.842, 9.351, 3.92], [3.956, 9.145, 9.366], [10.457, 3.456, 10.439], [6.108, 4.458, 0.627], [4.142, 6.517, 6.199], [8.138, 6.159, 2.859], [10.004, 8.958, 5.329], [1.822, 8.127, 7.468], [9.795, 0.574, 3.23], [2.155, 1.719, 1.862], [1.375, 4.295, 7.243], [3.383, 6.776, 1.426], [8.714, 6.116, 9.681], [1.017, 6.791, 10.057], [4.596, 1.352, 4.363], [8.178, 6.547, 6.057], [0.062, 0.141, 10.524], [9.133, 9.139, 8.435], [10.252, 1.169, 7.092]], "Zn": [[6.672, 0.783, 7.578], [5.628, 7.601, 3.841], [7.952, 3.647, 8.044], [4.73, 3.581, 7.834], [2.925, 3.886, 10.316], [9.51, 3.617, 5.171], [0.713, 5.189, 1.947], [3.872, 4.455, 3.37], [7.815, 0.536, 10.781], [4.917, 10.299, 1.638], [2.334, 0.964, 8.049], [4.508, 10.037, 6.463], [0.909, 6.247, 4.535], [1.502, 2.446, 4.813], [6.311, 8.031, 7.813], [6.282, 4.295, 5.306]]}}, "run_times": ["r²SCAN response to a field in our DFT code, 4 runs (101 atoms): 26 to 30 s each on one H100."]}